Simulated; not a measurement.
{"formula": "As3P", "space_group": "Pmm2", "property": "band gap", "method": {"name": "HSE06, without phonons or spin–orbit coupling", "program": "dft", "known_error": "In our tests HSE06 closed several narrow gaps, of up to 0.3 eV, and an optical one of 0.75 eV. A zero can also be false where the real crystal has a lower symmetry."}, "values": {"band_gap_eV": 0.0}, "structure": {"cell": {"a": 3.592, "b": 5.419, "c": 4.285}, "sites": [["As", "1a", 0, 0, 0], ["As", "1b", 0, 0.5, 0.1323], ["As", "1c", 0.5, 0, 0.611], ["P", "1d", 0.5, 0.5, 0.4958]], "relaxed_in": "r²SCAN", "starting_structure": "a calculated one from the Alexandria database"}, "ground_state": {"method": "r²SCAN", "program": "dft", "energy_above_hull_meV_per_atom": 82, "band_gap_eV": 0.0, "magnetic_order": "none"}, "run_times": {"this_property": ["HSE06 single point with band energies (4 atoms, 192 k-points, bands at 7 k-points): 18 s on 16 vCPUs (AMD EPYC)."]}}